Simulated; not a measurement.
{"formula": "FeRhAu2", "space_group": "P4mm", "property": "Bader charges", "method": {"name": "r²SCAN, with Bader's analysis of the density", "program": "our DFT code", "known_error": "In our tests on over 100 crystals, our DFT code's and VASP's mean charges of an element differed by 0.01 e in the median, and by about 0.3 e at most, in perchlorates, where our DFT code's match a calculation with all the electrons."}, "notes": ["Sites are numbered by element in the order of the structure's list, and are given only where an element's atoms differ by 0.05 e or more.", "A Bader charge is not an oxidation state: in a salt it's usually smaller, and in an alloy it also counts how the atoms share the space.", "Our own script averages the atoms' charges, and gives any maximum of the density on a bond between two like atoms of a non-metal or metalloid to those atoms.", "Electrons between the atoms, as in an electride, count as an atom's unless the density has a maximum there.", "The values leave out spin–orbit coupling.", "The remaining notes are on the crystal's structure and ground state.", "r²SCAN puts the magnetic metals Cr, Fe and Co too low in energy beside many of their compounds, so one that has been made can seem unstable, most of all where that element is among its competing phases.", "The magnetic orders were compared without spin–orbit coupling, which is strong on Rh, and can change which is lowest.", "r²SCAN can give a metal moments that are too large, or that the real one lacks, and can choose the wrong order."], "values": {"mean_charges_e": {"Fe": 0.77, "Rh": -0.31, "Au": -0.23}, "charges_of_unlike_sites_e": {"Au1": -0.13, "Au2": -0.33}, "mean_basin_volumes_Å3": {"Fe": 10.2, "Rh": 15.8, "Au": 18.0}}, "structure": {"cell": {"a": 2.903, "c": 7.363}, "sites": [["Fe", "1a", 0, 0, 0], ["Rh", "1b", 0.5, 0.5, 0.1981], ["Au", "1a", 0, 0, 0.4679], ["Au", "1b", 0.5, 0.5, 0.7528]], "relaxed_in": "r²SCAN", "starting_structure": "a calculated one from the Alexandria database"}, "ground_state": {"method": "r²SCAN", "program": "our DFT code", "energy_above_hull_meV_per_atom": 99, "magnetic_order": "ferromagnetic"}, "run_times": {"this_property": ["Our DFT code, r²SCAN single point with Bader charges (4 atoms, 4,096 k-points, spin-polarised): 2.6 min on 4 vCPUs (AMD EPYC)."]}}